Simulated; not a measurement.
{"formula": "FeV2O6", "space_group": "C2/m", "property": "lattice thermal conductivity", "of": {"temperature_K": 600}, "method": {"name": "the phonons' Boltzmann equation with three-phonon, four-phonon and isotope scattering but none by spins, and wave-like tunnelling between branches, on forces from r²SCAN+U", "program": "The DFT code, phono3py 4.13 and FourPhonon 1.3, with our own scripts for the force constants", "known_error": "In our test of r²SCAN near 300 K on 7 crystals with such strongly damped phonons, it was typically a factor of 1.4 from the measured value, and mostly too low. None of those was a metal or a magnet, or held hydrogen."}, "notes": ["The crystal is taken as perfectly ordered, and any mixing of its elements on one kind of site, as in a solid solution, would usually lower the conductivity, and greatly if their masses differ widely.", "The conductivity is a mean over directions, for the perfect lattice as it is at 0 K, whether or not that survives to this temperature.", "The force constants were fitted to the forces in 78 randomly displaced supercells, with Born charges found by perturbation theory with PBEsol+U, on the crystal as relaxed in that, with a U of 3.5 eV on Fe and 2.4 eV on V.", "The forces are those of the antiferromagnetic state that was calculated, at 0 K. Heat that the spins carry is left out, and so is their scattering of phonons. That scattering would lower the lattice's part, above all where the spins are disordered. In our test at 300 K, MnF₂, MnO and MnTe, and NiO and Fe₂O₃ with a U, came out at 0.7 to 1.4 times their measured conductivities, but Cr₂O₃ at 3.4 times.", "The strongest bonds set the cubic forces' share, which says little of a loosely held atom.", "The carriers' medians are weighted by the heat that each mode carries, and that of the free path needn't be the product of the other two. These medians follow whichever modes still carry the heat, so more scattering can raise them.", "The carriers' speed along a direction is only its part that way, and the figures that name no direction are of the mean.", "Branches are counted from the lowest at each wavevector.", "The phonons' mesh has 1,050 wavevectors, and a listed mode's share of the heat is that of all its equivalent wavevectors together. The modes nearest Γ also stand for the longer waves that the mesh misses, so their shares, and those of the lowest frequencies, depend on the mesh. The four-phonon rates are sampled at random, so the lifetime and share of a mode that is scattered mostly that way can be far off.", "Tunnelling between branches is in the conductivity, and is left out of the shares of the heat and of the medians.", "An element's sites are numbered in the order in which the structure lists them.", "The heat capacity and the diffusivity too are the vibrations' alone.", "Wavevectors q are in the reciprocal axes of the conventional cell.", "The remaining notes are on the crystal's structure and ground state.", "In our tests on oxides, the gap in r²SCAN with a U missed measured ones by 0.5 eV on average, and was about as often too wide as too narrow.", "r²SCAN+U can choose the wrong magnetic order, or give one to a crystal that really has none."], "caution": "Some of these results are doubtful; see the notes after them.", "structure": {"cell": {"a": 9.302, "b": 3.493, "c": 6.699, "beta": 110.43}, "sites": [["Fe", "2a", 0, 0, 0], ["V", "4i", 0.1973, 0, 0.6592], ["O", "4i", 0.0398, 0, 0.7256], ["O", "4i", 0.3049, 0, 0.4327], ["O", "4i", 0.3466, 0, 0.886]], "relaxed_in": "r²SCAN+U (U = 2.5 eV on Fe and 1 eV on V)", "starting_structure": "a calculated one from the Alexandria database"}, "values": {"conductivity_W_per_m_K": 2.7, "conductivity_by_axis_W_per_m_K": {"a": 2.3, "b": 4.1, "c": 2.1}, "principal_conductivities_W_per_m_K": [1.7, 2.5, 4.1], "isotopically_pure_conductivity_W_per_m_K": 2.7, "conductivity_in_100_nm_grains_W_per_m_K": 2.6, "conductivity_by_axis_within_one_100_nm_grain_W_per_m_K": {"a": 2.1, "b": 3.9, "c": 2.0}, "frequency_below_which_heat_is_carried_in_100_nm_grains_cm-1": {"50%": 126, "90%": 687}, "percent_of_heat_by_the_lowest_three_branches_in_100_nm_grains": 51, "lattice_thermal_diffusivity_mm2_per_s": 0.83, "isochoric_heat_capacity_MJ_per_m3_K": 3.32, "heat_carriers": {"median_free_path_nm": 2.1, "median_speed_km_per_s": 3.3, "median_lifetime_ps": 0.73, "percent_of_heat_capacity_that_carries_half_the_heat": 4.0}, "heat_carriers_along_the_best_direction": {"median_speed_km_per_s": 3.0, "median_lifetime_ps": 0.38, "percent_of_heat_capacity_that_carries_half_the_heat": 3.9}, "heat_carriers_along_the_worst_direction": {"median_speed_km_per_s": 1.9, "median_lifetime_ps": 0.82, "percent_of_heat_capacity_that_carries_half_the_heat": 1.6}, "frequency_below_which_heat_is_carried_cm-1": {"50%": 116, "90%": 671}, "percent_of_heat_by_frequency_cm-1": {"0 to 100": 45, "100 to 200": 17, "200 to 300": 5, "300 to 400": 7, "400 to 500": 7, "500 to 600": 4, "600 to 700": 6, "700 to 800": 4, "800 to 900": 4, "over 900": 2}, "percent_of_heat_by_branch": {"1": 19, "2": 19, "3": 17, "4": 3, "5": 2, "6": 1, "7 to 27": 40}, "modes_that_carry_the_most_heat": [{"branch": 3, "at": "q = (0, 0, 1/7)", "equivalent_wavevectors": 2, "frequency_cm-1": 41, "speed_km_per_s": 6.2, "lifetime_ps": 5.8, "percent_of_heat": 1.7}, {"branch": 2, "at": "q = (1/5, 0, −1/7)", "equivalent_wavevectors": 2, "frequency_cm-1": 31, "speed_km_per_s": 3.4, "lifetime_ps": 18, "percent_of_heat": 1.6}, {"branch": 3, "at": "q = (1/5, 0, 0)", "equivalent_wavevectors": 2, "frequency_cm-1": 35, "speed_km_per_s": 5.0, "lifetime_ps": 6.2, "percent_of_heat": 1.2}, {"branch": 1, "at": "q = (1/5, 0, −1/7)", "equivalent_wavevectors": 2, "frequency_cm-1": 30, "speed_km_per_s": 3.6, "lifetime_ps": 11, "percent_of_heat": 1.1}, {"branch": 3, "at": "q = (0, 1/15, 0)", "equivalent_wavevectors": 2, "frequency_cm-1": 46, "speed_km_per_s": 6.7, "lifetime_ps": 3.9, "percent_of_heat": 1.1}, {"branch": 2, "at": "q = (1/5, 1/15, 0)", "equivalent_wavevectors": 4, "frequency_cm-1": 32, "speed_km_per_s": 3.1, "lifetime_ps": 8.9, "percent_of_heat": 1.0}, {"branch": 3, "at": "q = (1/5, 1/15, −1/7)", "equivalent_wavevectors": 4, "frequency_cm-1": 73, "speed_km_per_s": 6.0, "lifetime_ps": 2.3, "percent_of_heat": 1.0}, {"branch": 3, "at": "q = (0, 1/15, 1/7)", "equivalent_wavevectors": 4, "frequency_cm-1": 61, "speed_km_per_s": 6.2, "lifetime_ps": 2.0, "percent_of_heat": 0.9}], "heat_capacity_weighted_anharmonic_linewidth_percent_of_frequency": 7.0, "cubic_forces_at_classical_thermal_displacements_percent_of_harmonic": 22, "four_phonon_percent_of_heat_carrying_phonons_scattering": 16, "tunnelling_percent_of_conductivity": 25}, "ground_state": {"method": "r²SCAN+U", "program": "dft", "energy_above_hull_meV_per_atom": 13, "magnetic_order": "antiferromagnetic", "kind_of_order_is_decided_in_this_method": false}, "notes_on_the_results": {"notes": ["The direction of the lowest principal value lies 29° from the normal to a and b.", "The conductivity would be 16% higher without four-phonon scattering, and 2% lower in the relaxation-time approximation.", "Our own correction for the longest sound waves, which phono3py's mesh samples poorly, gives 6% of the conductivity.", "The grains' walls are taken to scatter every phonon. The conductivity in grains includes 0.68 W/(m K) of tunnelling, which was calculated again with the walls' scattering added to the modes' widths. The values by axis within one grain include tunnelling.", "Tunnelling isn't calculated again for the mean values without four-phonon scattering and with one isotope of each element, but is held at 0.68 W/(m K).", "By the fitted force constants, the lowest optical mode at Γ is 129 cm⁻¹, moving the atoms mostly along b, with 74% of its kinetic energy on Fe and 18% on V; and the lowest mode of the waves that double the cell, at q = (0, 0, 1/2), is 29 cm⁻¹, with 39% of its kinetic energy on V, 35% on O (16% on O1 and 15% on O3) and 26% on Fe. Under 40 cm⁻¹ the fit can be off by tens of cm⁻¹, and can hide a weak instability. A mode can be low because its atoms are heavy, so these shares needn't show which atom is held most loosely.", "At 600 K its phonons are strongly damped. Heat then also shifts their frequencies, which is left out, and can change the value by a third or more.", "A separate calculation of its harmonic spectrum, by frozen waves, found no imaginary mode at its own wavevectors.", "The remaining notes are on the crystal's structure and ground state.", "The magnetic order is undecided, since the lowest states are too close to rank with confidence."]}, "run_times": {"this_property": ["Drawing of randomly displaced supercells: 2 s on 4 vCPUs (AMD EPYC).", "r²SCAN+U single point, 82 runs (spin-polarised): from 52 s (72 atoms, 12 k-points) to 5.4 min (90 atoms, 12 k-points) on 16 vCPUs, summing to 3.4 h.", "PBEsol+U single point, 4 runs (18 atoms, spin-polarised): from 6 s (36 k-points, light settings) to 22 s (54 k-points) on 4 vCPUs (Intel Xeon), summing to 50 s.", "PBEsol+U single point (18 atoms, 225 k-points, spin-polarised): 18 s on 16 vCPUs (Intel Xeon).", "PBEsol+U search for the lowest filling of the orbitals, 2 runs (18 atoms, 15 k-points, spin-polarised, light settings): 13 to 62 s each on 4 vCPUs (Intel Xeon).", "PBEsol+U relaxation (18 atoms, 54 k-points, spin-polarised, 10 steps): 23 s on 16 vCPUs (Intel Xeon).", "PBEsol+U single point with band energies, 3 runs (18 atoms, 225 k-points, spin-polarised): from 18 s (bands at 15 k-points) to 44 s (bands at 103 k-points) on 16 vCPUs (Intel Xeon), summing to 86 s.", "PBEsol+U DFPT permittivity and Born charges with their ground state (18 atoms, 96 k-points, further k-points of its own for the field's response, spin-polarised): 3.0 min on 16 vCPUs (Intel Xeon).", "phono3py and FourPhonon, phonon Boltzmann transport with three-phonon scattering and randomly sampled four-phonon processes, after a fit of force constants to given forces (9 atoms, 1,050 three-phonon q-points): 6.7 min on 16 vCPUs (AMD EPYC).", "Together these used 58 vCPU-hours."]}}